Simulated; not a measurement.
{"fragment": "AlH(acac)", "formula": "AlC5H8O2", "abbreviations": {"acac": "acetylacetonate, C5H7O2"}, "face": "RuAl(110)", "about": "Part of a network of reactions for the thermal atomic layer deposition of RuAl on itself. The slab was cut from the crystal at rev-vdW-DF2's lattice (a = 2.993 Å), and is 6.3 Å thick, with its lowest 50% of atoms held and Al and Ru outermost. In rev-vdW-DF2 its surface energy is 42% above that of the lowest face that was tried, (100), at chemical potentials midway between those of the film's equilibria with its two neighbouring solids. In rev-vdW-DF2's tests of this slab with Cl, CO and an adatom, a finer k-mesh than the energies' moved an energy of adsorption by up to 0.007 eV (0.4%), a wider cell (where the site was the same) by 0.01 eV (0.6%), and more held layers by 0.05 eV (2.7%), where the percentages are of those energies' mean size. The clean slab has no moment in rev-vdW-DF2, but r²SCAN+rVV10 has a magnetic state that is 1 meV an atom lower, which isn't used.", "method": "Plane-wave PAW DFT. rev-vdW-DF2 made the structures and vibrations, from starts that learned potentials proposed, and r²SCAN+rVV10, optB88-vdW and RPBE are single points on those structures. optB88-vdW is close kin to rev-vdW-DF2, so their agreement shows little, and RPBE has no dispersion, so it binds large fragments too weakly. A star marks what is adsorbed. Each fragment is alone in its cell on a clean face, where a film that grows is crowded and rough. Energies are electronic, with no zero-point energy unless they say so. The slab is Al32Ru32, with its lowest 32 atoms held, in a cell of 1.01 nm² by 25 Å, with a dipole correction. Its k-mesh is 2×2 shifted for structures and 3×3 for energies, which are extrapolated from a Gaussian smearing of 0.2 eV. Each energy had a search for lower electronic states. rev-vdW-DF2's also tested for a magnet, and the other methods have spin only where it found one. Free molecules and solids were relaxed in rev-vdW-DF2 too, in cells and meshes of their own, and each method has one cutoff for them and the slab. Atoms count as bonded within 1.22 times the sum of their covalent radii plus 0.1 Å, and hollows of different stacking aren't told apart. Wavenumbers are with the slab held still, so by the reduced mass the stretch of a bond to one of its atoms is too low, by up to about half where that atom is much the lighter.", "search": "The learned potential PET-MAD relaxed 112 starts, which were made by docking it at random sites. It then tried 96 changes to the lowest. Another learned potential relaxed 144 more starts. DFT relaxed 5 of the proposed structures.", "known_errors": ["Against 9 binding energies of H, O and small molecules on Ru, Rh and Ir, derived from measurements, the mean absolute error was 0.33 eV (29% of the mean size) in rev-vdW-DF2, 0.49 (43%) in r²SCAN+rVV10, 0.33 (29%) in optB88-vdW and 0.29 (25%) in RPBE. In rev-vdW-DF2, all of them were too strong. RPBE's error is mostly that of NH₃ and two alkanes, which it binds too weakly or not at all. In rev-vdW-DF2, 7 differences between them of over 0.2 eV (0.61 on average) were 25% off, and 100% had the right sign. So rev-vdW-DF2 missed our pass mark (0.2 eV and 25%, with differences under 50% off and 85% right in sign). Trends between faces are barely tested. No measured case had a halogen, a precursor or a large ligand, or was on Mo or a compound.", "In all 26 whole reactions that were checked against tabulated enthalpies (of metal halides, carbonyls and RuO₄), all four methods put the way from the gaseous precursor to the film too far uphill, by a mean 1.6 to 1.9 eV a molecule (47% to 57% of the mean size). Their spread doesn't show this error, and how it's shared among the steps is unknown.", "A random 75 early fragments were searched again, about three times as hard and from another seed. In rev-vdW-DF2 that found a state over 0.1 eV lower (3% of a mean formation energy) in 6 of them, by at most 0.8 eV. The larger ones among them had had about 50 to 65 starts on PET-MAD, where later ones have 112."], "first_starts_that_became_something_else_on_PET-MAD": {"Al(acac)* + H*": 13, "AlH(CH3C(O)CC(CH3)O)* + H*": 2, "Al(Hacac)*": 1, "Al(CH3C(O)CC(CH3)O)* + 2 H*": 1, "others": 3}, "formation_energy_eV": {"reaction": "Al(solid) + 5 CH4(g) + 2 H2O(g) → AlH(acac)* + 8 H2(g)", "rev-vdW-DF2": 1.21, "r²SCAN+rVV10": 1.54, "optB88-vdW": 0.93, "RPBE": 3.02, "range": "2.09 eV, 125% of their mean size (0.61 eV without RPBE)", "signs": "agree"}, "in_rev-vdW-DF2": {"bonded": "Al to 2 Al and 2 Ru; H to 1 Ru", "bonds_to_the_slab_Å": {"Al1–Ru(s)": [2.43, 2.53], "Al1–Al(s)": [2.89, 2.92], "H16–Ru(s)": [1.7]}, "own_bonds_Å": {"C2–C6": 1.49, "Al1–O7": 1.83, "C6–O7": 1.3, "C6–C8": 1.4, "C8–C10": 1.4, "C10–C11": 1.49, "Al1–O15": 1.84, "C10–O15": 1.3, "Al1–H16": 1.9}, "bader_charge_e": 0.8, "bader_charges_e": {"Al1": 2.16, "C2": 0.02, "C6": 0.73, "O7": -1.3, "C8": -0.05, "C10": 0.73, "C11": 0.01, "O15": -1.31}, "work_function_eV": {"clean": 4.91, "with_it": 3.63}, "d_band_centre_of_the_bonded_atoms_when_clean_eV": -0.83, "largest_move_of_a_slab_atom_Å": 0.16, "wavenumbers_cm-1": "19 28 38 94 99 121 132 152 160 170 241 265 337 368 386 410 530 532 605 639 689 781 784 934 936 1000 1007 1012 1017 1170 1284 1339 1345 1358 1410 1413 1426 1429 1519 1522 1658 2918 2929 2996 2999 3055 3055 3118", "structure_Å": "Al1 0.00 0.00 1.97; C2 3.12 0.30 4.56; H3 3.83 0.41 3.73; H4 3.21 -0.74 4.92; H5 3.39 1.00 5.36; C6 1.74 0.53 4.03; O7 1.31 -0.37 3.20; C8 1.00 1.66 4.39; H9 1.44 2.37 5.08; C10 -0.32 1.88 3.96; C11 -1.11 3.07 4.40; H12 -0.62 3.62 5.21; H13 -2.11 2.75 4.71; H14 -1.24 3.73 3.53; O15 -0.93 1.09 3.13; H16 -1.07 -1.56 1.79; Al(s) -1.71 1.18 -0.04; Al(s) 1.72 -1.24 -0.03; Ru(s) -0.89 -1.31 0.12; Ru(s) 0.91 1.25 -0.02"}, "run_times": ["a search for a fragment's poses with the learned potential PET-MAD (80 atoms): 846 s on 16 vCPUs (Intel Xeon).", "relaxations with a learned potential, and not DFT (80 atoms): 19 s on one shared H100.", "rev-vdW-DF2 relaxation of a slab, 6 runs (64 to 80 atoms): 22 to 465 s each on 16 vCPUs (AMD EPYC, Intel Xeon).", "rev-vdW-DF2 single point on a slab, with a search for lower electronic states, 3 runs (64 to 80 atoms): 15 to 615 s each on 16 vCPUs (AMD EPYC, Intel Xeon).", "r²SCAN+rVV10 single point on a slab, with a search for lower electronic states, 2 runs (64 to 80 atoms): 171 to 202 s each on 16 vCPUs (AMD EPYC, Intel Xeon).", "optB88-vdW single point on a slab, with a search for lower electronic states, 2 runs (64 to 80 atoms): 29 to 41 s each on 16 vCPUs (AMD EPYC, Intel Xeon).", "RPBE single point on a slab, with a search for lower electronic states, 2 runs (64 to 80 atoms): 24 s each on 16 vCPUs (AMD EPYC).", "rev-vdW-DF2 force constants of an adsorbate by finite differences in the DFT code, 3 runs (80 atoms): 333 to 1,018 s each on 16 vCPUs (AMD EPYC, Intel Xeon)."]}